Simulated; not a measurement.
{"material": "amorphous Al₀.₆Si₀.₄O₁.₇ on Si", "family": "amorphous oxides melted in DFT on cubic channels", "design": {"channel": "Si", "host": "Al", "guest": "Si", "share": 0.4, "nitrogen": 0}, "what": "one periodic stack of amorphous Al₀.₆Si₀.₄O₁.₇ and Si(001), with two interfaces", "formula": "Al30O101Si108", "method": "A stack is periodic, with two abrupt interfaces on Si(001), and has no native oxide, interlayer, hydrogen or fixed charge. The insulator has just enough extra anions to take the electrons of the faces' cut bonds. The insulator was first melted and quenched between the faces by the learned potential PET-MAD. It was melted again by Langevin dynamics in r²SCAN (420 eV, Γ point, steps of 3 fs, every mass set to 25 u), for 3.6 ps at 4500 K, and cooled over 8.1 ps. The channel was held as the potential had left it, and its outer three planes were freed below 1100 K. Then r²SCAN relaxed it for up to about eight steps at one k-point, with the channel's inner planes held, and lined up the two sides by the potentials at their atoms. The insulator's edges are medians over 6 cells of the glass alone, which PET-MAD quenched and r²SCAN relaxed. They are from PBE0 with 1/ε∞ of exact exchange, in one snapshot of PET-MAD's zero-point and 300 K vibrations. The channel's edges are HSE06's at r²SCAN's lattice, with the valence edge raised as spin–orbit coupling raises r²SCAN's. The code is our DFT code, but for the channel's lattice and spin–orbit shift and the glass's ε∞, which are VASP's.", "check_against_measurements": {"summary": "This method failed its check, on eight pairs whose measured values were already known, all by internal photoemission in one group. The insulator's conduction edge over the channel's valence edge was 0.46 eV off about its mean miss (root mean square), where 0.35 was asked. The same stacks gave about 0.6 without the DFT melt, and one value for every pair would give 0.22. The edge lay 0.4 eV too low on silicon, on average, with ZrO₂'s 0.9 eV too low, and 0.4 eV too high on Ge and GaAs. Barriers for holes weren't scored. The channel's gap, which the barrier for electrons subtracts, is unchecked, as are the density, the permittivity and the bonds.", "properties": {}}, "caveats": ["The channel's faces keep much of the shape that the potential gave them. In trials, about three quarters of silicon's bonds to the insulator outlasted the DFT melt, and a third of Ge's and GaAs's. A silica-rich glass may melt only in part, as half or more of a silica layer's bonds outlasted it too.", "A stack has a gap if r²SCAN gives it over 0.3 eV at its one k-point. The others are averaged in, and the mean is unsound if they are the majority.", "By our own rule, a cell is partly crystallised if its cations' strongest Bragg peak is over half a perfect crystal's. Glassy ones have 0.15 to 0.4 of it, and some lie between.", "The hybrid's gaps of these glasses can miss those of real films by about 2 eV either way. Silica's is 9.9 eV against a measured 8.9 (Afanas'ev and Stesmans, 2000)."], "against_photoemission": "This very pair wasn't compared. In the check's Al₂O₃ on Si, the insulator's conduction edge over the channel's valence edge is 0.46 eV below the median of 4 series of measurements (whose values span 0.6 eV), and the barrier for holes is 1.09 eV above the median of 6 series of measurements (whose values span 1.0 eV). This design may miss by another amount.", "this_stack": {"electron_barrier_ev": 2.795, "hole_barrier_ev": 4.23, "r2scan_gap_at_one_k_point_ev": 1.333}, "mean_of_all_stacks": {"electron_barrier_ev": 2.005, "hole_barrier_ev": 5.02, "percent_with_a_gap": 100.0}, "partly_crystallised": false, "strongest_bragg_peak_of_the_cations": 0.19, "mean_atom_of_the_channel_faces": {"bonds_to_insulator_anions": 2.125, "bonds_to_insulator_cations": 0.188, "bonds_along_the_face": 0.0, "share_with_under_four_bonds": 0.0}, "largest_force_left_ev_angstrom": 0.058, "without_the_dft_melt": {"electron_barrier_ev": null, "hole_barrier_ev": null, "why_null": "On silicon, melts by this potential put the conduction edges of Al₂O₃, AlN and ZrO₂ 0.9 to 1.7 eV below those from internal photoemission, so such melts' barriers are left null where the cations are mostly Al or mostly Zr."}, "share_of_face_bonds_that_outlasted_the_dft_melt": 0.75, "share_of_insulator_bonds_that_outlasted_it": 0.26, "oxygen_oxygen_bonds": 0, "structure_from_learned_potential": {"lattice_angstrom": [[10.88, 0.0, 0.0], [0.0, 10.88, 0.0], [0.0, 0.0, 32.457]], "sites_fractional": [["Si", 0.9958, 0.0081, 0.4119], ["Si", 0.2953, 0.2954, 0.4203], ["Si", 0.9764, 0.4885, 0.4283], ["Si", 0.2887, 0.7709, 0.4237], ["Si", 0.4915, 0.9806, 0.4176], ["Si", 0.7771, 0.2697, 0.425], ["Si", 0.4995, 0.4984, 0.41], ["Si", 0.7013, 0.702, 0.4208], ["Si", 0.1281, 0.3869, 0.3831], ["Si", 0.3821, 0.1317, 0.3793], ["Si", 0.137, 0.8756, 0.3805], ["Si", 0.3727, 0.6312, 0.3746], ["Si", 0.6343, 0.3674, 0.3774], ["Si", 0.8704, 0.1348, 0.3749], ["Si", 0.6241, 0.864, 0.3768], ["Si", 0.8702, 0.6209, 0.3813], ["Si", 0.0058, 0.2587, 0.3369], ["Si", 0.2543, 0.0043, 0.3367], ["Si", 0.001, 0.7501, 0.3389], ["Si", 0.2454, 0.5026, 0.3358], ["Si", 0.5047, 0.2489, 0.3352], ["Si", 0.7476, 0.9986, 0.336], ["Si", 0.4997, 0.7507, 0.3331], ["Si", 0.7536, 0.4991, 0.3357], ["Si", 0.125, 0.125, 0.2933], ["Si", 0.375, 0.375, 0.2933], ["Si", 0.125, 0.625, 0.2933], ["Si", 0.375, 0.875, 0.2933], ["Si", 0.625, 0.125, 0.2933], ["Si", 0.875, 0.375, 0.2933], ["Si", 0.625, 0.625, 0.2933], ["Si", 0.875, 0.875, 0.2933], ["Si", 0.0, 0.0, 0.2514], ["Si", 0.25, 0.25, 0.2514], ["Si", 0.0, 0.5, 0.2514], ["Si", 0.25, 0.75, 0.2514], ["Si", 0.5, 0.0, 0.2514], ["Si", 0.75, 0.25, 0.2514], ["Si", 0.5, 0.5, 0.2514], ["Si", 0.75, 0.75, 0.2514], ["Si", 0.125, 0.375, 0.2095], ["Si", 0.375, 0.125, 0.2095], ["Si", 0.125, 0.875, 0.2095], ["Si", 0.375, 0.625, 0.2095], ["Si", 0.625, 0.375, 0.2095], ["Si", 0.875, 0.125, 0.2095], ["Si", 0.625, 0.875, 0.2095], ["Si", 0.875, 0.625, 0.2095], ["Si", 0.0, 0.25, 0.1676], ["Si", 0.25, 0.0, 0.1676], ["Si", 0.0, 0.75, 0.1676], ["Si", 0.25, 0.5, 0.1676], ["Si", 0.5, 0.25, 0.1676], ["Si", 0.75, 0.0, 0.1676], ["Si", 0.5, 0.75, 0.1676], ["Si", 0.75, 0.5, 0.1676], ["Si", 0.125, 0.125, 0.1257], ["Si", 0.375, 0.375, 0.1257], ["Si", 0.125, 0.625, 0.1257], ["Si", 0.375, 0.875, 0.1257], ["Si", 0.625, 0.125, 0.1257], ["Si", 0.875, 0.375, 0.1257], ["Si", 0.625, 0.625, 0.1257], ["Si", 0.875, 0.875, 0.1257], ["Si", 0.001, 0.9991, 0.082], ["Si", 0.2513, 0.2475, 0.0817], ["Si", 0.0022, 0.4971, 0.0836], ["Si", 0.2521, 0.7487, 0.0846], ["Si", 0.497, 0.0076, 0.0847], ["Si", 0.7466, 0.2535, 0.0836], ["Si", 0.5035, 0.4974, 0.0823], ["Si", 0.7535, 0.7497, 0.083], ["Si", 0.1261, 0.3722, 0.0397], ["Si", 0.3772, 0.1249, 0.0382], ["Si", 0.1317, 0.8715, 0.0413], ["Si", 0.3808, 0.6275, 0.0423], ["Si", 0.6269, 0.3754, 0.0376], ["Si", 0.8717, 0.1297, 0.0422], ["Si", 0.6305, 0.8891, 0.0457], ["Si", 0.8827, 0.6247, 0.0412], ["Si", 0.9776, 0.2665, 0.9985], ["Si", 0.2788, 0.968, 0.9984], ["Si", 0.0303, 0.726, 0.999], ["Si", 0.2363, 0.5206, 0.0017], ["Si", 0.5178, 0.2324, 0.9943], ["Si", 0.7281, 0.0274, 0.9991], ["Si", 0.4954, 0.7788, 0.0061], ["Si", 0.7809, 0.4816, 0.9986], ["Al", 0.385, 0.543, 0.5862], ["Al", 0.9113, 0.7417, 0.6011], ["O", 0.2416, 0.8051, 0.6202], ["Al", 0.5513, 0.6312, 0.8043], ["O", 0.8659, 0.4985, 0.6851], ["O", 0.7574, 0.4738, 0.5197], ["O", 0.0142, 0.1179, 0.5797], ["O", 0.2788, 0.8655, 0.7464], ["Al", 0.2339, 0.1079, 0.6593], ["Al", 0.7274, 0.3169, 0.5208], ["Si", 0.2315, 0.2003, 0.7474], ["O", 0.6031, 0.7409, 0.9735], ["O", 0.4925, 0.1728, 0.6008], ["O", 0.2073, 0.0693, 0.8724], ["O", 0.0559, 0.7331, 0.7931], ["O", 0.1897, 0.0314, 0.5014], ["O", 0.3985, 0.1025, 0.531], ["O", 0.4004, 0.401, 0.4327], ["Al", 0.8761, 0.0021, 0.7915], ["Si", 0.7691, 0.5593, 0.5585], ["Si", 0.753, 0.4668, 0.8114], ["O", 0.3613, 0.9981, 0.6638], ["Si", 0.4204, 0.2718, 0.6288], ["Si", 0.0507, 0.8269, 0.8315], ["O", 0.7118, 0.3275, 0.6559], ["O", 0.7335, 0.2226, 0.4727], ["Si", 0.5239, 0.1617, 0.5509], ["Al", 0.3125, 0.5143, 0.8502], ["O", 0.1482, 0.6872, 0.5393], ["Si", 0.3329, 0.3473, 0.931], ["Al", 0.6934, 0.926, 0.6468], ["Al", 0.0006, 0.6428, 0.6924], ["O", 0.1583, 0.4333, 0.6789], ["Si", 0.8591, 0.8584, 0.4717], ["Al", 0.4937, 0.7359, 0.8726], ["O", 0.177, 0.5095, 0.8244], ["O", 0.5721, 0.2933, 0.5349], ["O", 0.8457, 0.2676, 0.5528], ["Al", 0.9496, 0.0509, 0.6209], ["O", 0.1493, 0.1571, 0.7056], ["O", 0.7905, 0.4547, 0.7619], ["Si", 0.8465, 0.2158, 0.8501], ["Al", 0.166, 0.6606, 0.6318], ["O", 0.7373, 0.5469, 0.9556], ["O", 0.4134, 0.6338, 0.8356], ["Al", 0.4847, 0.5934, 0.6711], ["Al", 0.2987, 0.9336, 0.8613], ["O", 0.2633, 0.2464, 0.6285], ["O", 0.7659, 0.7502, 0.9097], ["O", 0.2397, 0.9996, 0.579], ["O", 0.7967, 0.3479, 0.8357], ["O", 0.8785, 0.3752, 0.4364], ["O", 0.5538, 0.8584, 0.6293], ["O", 0.4592, 0.2872, 0.9519], ["Al", 0.0129, 0.659, 0.5111], ["O", 0.4274, 0.7498, 0.691], ["O", 0.8016, 0.9852, 0.9565], ["O", 0.0229, 0.9713, 0.8135], ["Al", 0.1135, 0.5879, 0.7845], ["O", 0.2332, 0.5324, 0.6091], ["O", 0.3648, 0.978, 0.8124], ["O", 0.9766, 0.7739, 0.9564], ["O", 0.7089, 0.8609, 0.7014], ["O", 0.374, 0.6102, 0.5386], ["O", 0.3011, 0.4629, 0.9618], ["Si", 0.8412, 0.872, 0.7284], ["Al", 0.7801, 0.719, 0.8539], ["O", 0.5477, 0.6868, 0.7546], ["Si", 0.1322, 0.1577, 0.4828], ["O", 0.6424, 0.5766, 0.6583], ["O", 0.0033, 0.1841, 0.956], ["O", 0.0649, 0.2466, 0.5155], ["O", 0.5957, 0.5972, 0.4333], ["O", 0.823, 0.5855, 0.8298], ["Al", 0.1027, 0.1109, 0.8338], ["O", 0.6311, 0.0665, 0.5412], ["O", 0.9052, 0.0188, 0.7336], ["O", 0.7503, 0.7554, 0.4649], ["O", 0.2252, 0.2493, 0.9307], ["O", 0.9767, 0.8006, 0.4926], ["O", 0.9521, 0.2989, 0.7323], ["Si", 0.9026, 0.4363, 0.7319], ["O", 0.3891, 0.8692, 0.9875], ["O", 0.8949, 0.6507, 0.5547], ["O", 0.159, 0.1623, 0.7866], ["O", 0.5577, 0.629, 0.9059], ["O", 0.7993, 0.4972, 0.6045], ["O", 0.7872, 0.0325, 0.6208], ["Al", 0.1443, 0.1106, 0.9242], ["O", 0.6472, 0.6397, 0.5664], ["O", 0.1337, 0.6216, 0.9876], ["O", 0.4515, 0.6573, 0.6209], ["O", 0.6253, 0.7449, 0.8368], ["Al", 0.5658, 0.8138, 0.7261], ["O", 0.0056, 0.8768, 0.5969], ["O", 0.7952, 0.1832, 0.8952], ["O", 0.355, 0.4118, 0.8866], ["O", 0.9958, 0.2124, 0.8517], ["Si", 0.6654, 0.664, 0.9367], ["O", 0.3527, 0.1091, 0.7413], ["Si", 0.1472, 0.9192, 0.6055], ["O", 0.166, 0.6912, 0.6859], ["O", 0.0413, 0.106, 0.4474], ["O", 0.2142, 0.0068, 0.9567], ["Al", 0.7471, 0.1711, 0.6517], ["O", 0.8013, 0.117, 0.8149], ["O", 0.0106, 0.5423, 0.7404], ["Al", 0.909, 0.8555, 0.9179], ["Al", 0.6209, 0.7098, 0.6125], ["Al", 0.3971, 0.8424, 0.6429], ["Al", 0.1654, 0.387, 0.6253], ["O", 0.8057, 0.8628, 0.7763], ["Al", 0.6835, 0.0644, 0.4907], ["Si", 0.262, 0.4595, 0.7144], ["O", 0.7687, 0.7856, 0.6225], ["O", 0.9311, 0.7796, 0.7064], ["Si", 0.2983, 0.9943, 0.5321], ["O", 0.5023, 0.9583, 0.7377], ["O", 0.9127, 0.1602, 0.6628], ["Si", 0.7527, 0.4684, 0.6504], ["O", 0.8109, 0.9759, 0.4952], ["O", 0.607, 0.4852, 0.8098], ["O", 0.242, 0.2392, 0.4631], ["O", 0.8802, 0.3751, 0.9848], ["O", 0.2646, 0.7026, 0.4681], ["O", 0.0045, 0.653, 0.6351], ["Al", 0.2816, 0.7258, 0.7223], ["O", 0.4393, 0.4082, 0.611], ["O", 0.1765, 0.8283, 0.8556], ["Si", 0.3688, 0.9695, 0.7647], ["O", 0.6328, 0.0721, 0.6743], ["O", 0.2705, 0.3416, 0.7445], ["O", 0.9245, 0.8042, 0.8603], ["O", 0.1108, 0.0094, 0.6447], ["O", 0.5702, 0.0338, 0.4551], ["O", 0.3867, 0.8816, 0.4335], ["O", 0.0501, 0.3529, 0.5913], ["O", 0.9892, 0.9981, 0.9084], ["O", 0.8966, 0.902, 0.4252], ["Si", 0.9908, 0.2509, 0.5595], ["Al", 0.8837, 0.1027, 0.929], ["Si", 0.2824, 0.7106, 0.5183], ["O", 0.6238, 0.1281, 0.9837], ["Al", 0.4803, 0.0836, 0.695], ["O", 0.4165, 0.8632, 0.8866], ["O", 0.0126, 0.5478, 0.4723], ["O", 0.3918, 0.4918, 0.694], ["Al", 0.9789, 0.1563, 0.7114], ["O", 0.4405, 0.2315, 0.6764], ["O", 0.2465, 0.5813, 0.7473], ["O", 0.3363, 0.8508, 0.5275]]}, "structure_after_r2scan_melt": {"lattice_angstrom": [[10.88, 0.0, 0.0], [0.0, 10.88, 0.0], [0.0, 0.0, 32.457]], "sites_fractional": [["Si", 0.0033, 0.0124, 0.4213], ["Si", 0.328, 0.2944, 0.425], ["Si", 0.9796, 0.4615, 0.4401], ["Si", 0.2915, 0.7703, 0.4205], ["Si", 0.4775, 0.9882, 0.4094], ["Si", 0.7696, 0.2558, 0.4247], ["Si", 0.5137, 0.5154, 0.4079], ["Si", 0.7083, 0.7301, 0.4164], ["Si", 0.1378, 0.3734, 0.3923], ["Si", 0.3777, 0.141, 0.3752], ["Si", 0.1319, 0.8743, 0.3829], ["Si", 0.3797, 0.6363, 0.3722], ["Si", 0.6401, 0.3702, 0.378], ["Si", 0.8737, 0.1242, 0.3785], ["Si", 0.6203, 0.8777, 0.3737], ["Si", 0.8646, 0.6421, 0.3756], ["Si", 0.0088, 0.2554, 0.3412], ["Si", 0.2472, 0.0056, 0.3369], ["Si", 0.0017, 0.7608, 0.337], ["Si", 0.2438, 0.4988, 0.338], ["Si", 0.5084, 0.2539, 0.3338], ["Si", 0.7516, 0.9988, 0.335], ["Si", 0.5025, 0.757, 0.3308], ["Si", 0.752, 0.5013, 0.3347], ["Si", 0.125, 0.125, 0.2933], ["Si", 0.375, 0.375, 0.2933], ["Si", 0.125, 0.625, 0.2933], ["Si", 0.375, 0.875, 0.2933], ["Si", 0.625, 0.125, 0.2933], ["Si", 0.875, 0.375, 0.2933], ["Si", 0.625, 0.625, 0.2933], ["Si", 0.875, 0.875, 0.2933], ["Si", 0.0, 0.0, 0.2514], ["Si", 0.25, 0.25, 0.2514], ["Si", 0.0, 0.5, 0.2514], ["Si", 0.25, 0.75, 0.2514], ["Si", 0.5, 0.0, 0.2514], ["Si", 0.75, 0.25, 0.2514], ["Si", 0.5, 0.5, 0.2514], ["Si", 0.75, 0.75, 0.2514], ["Si", 0.125, 0.375, 0.2095], ["Si", 0.375, 0.125, 0.2095], ["Si", 0.125, 0.875, 0.2095], ["Si", 0.375, 0.625, 0.2095], ["Si", 0.625, 0.375, 0.2095], ["Si", 0.875, 0.125, 0.2095], ["Si", 0.625, 0.875, 0.2095], ["Si", 0.875, 0.625, 0.2095], ["Si", 0.0, 0.25, 0.1676], ["Si", 0.25, 0.0, 0.1676], ["Si", 0.0, 0.75, 0.1676], ["Si", 0.25, 0.5, 0.1676], ["Si", 0.5, 0.25, 0.1676], ["Si", 0.75, 0.0, 0.1676], ["Si", 0.5, 0.75, 0.1676], ["Si", 0.75, 0.5, 0.1676], ["Si", 0.125, 0.125, 0.1257], ["Si", 0.375, 0.375, 0.1257], ["Si", 0.125, 0.625, 0.1257], ["Si", 0.375, 0.875, 0.1257], ["Si", 0.625, 0.125, 0.1257], ["Si", 0.875, 0.375, 0.1257], ["Si", 0.625, 0.625, 0.1257], ["Si", 0.875, 0.875, 0.1257], ["Si", 0.0, 0.0084, 0.0853], ["Si", 0.256, 0.2467, 0.0809], ["Si", 0.0059, 0.4946, 0.0827], ["Si", 0.2494, 0.7495, 0.086], ["Si", 0.5104, 0.9957, 0.0817], ["Si", 0.7471, 0.2516, 0.0834], ["Si", 0.502, 0.4968, 0.0826], ["Si", 0.7574, 0.7398, 0.0843], ["Si", 0.1325, 0.3794, 0.036], ["Si", 0.3929, 0.1254, 0.0386], ["Si", 0.1392, 0.8945, 0.0472], ["Si", 0.371, 0.6229, 0.0442], ["Si", 0.6255, 0.3738, 0.0368], ["Si", 0.8841, 0.139, 0.0419], ["Si", 0.6308, 0.8518, 0.04], ["Si", 0.8746, 0.6163, 0.0406], ["Si", 0.9777, 0.276, 0.9973], ["Si", 0.2895, 0.9739, 0.002], ["Si", 0.9913, 0.7243, 0.9929], ["Si", 0.2354, 0.536, 0.998], ["Si", 0.5362, 0.2233, 0.9943], ["Si", 0.7702, 0.044, 0.9915], ["Si", 0.4788, 0.7534, 0.0011], ["Si", 0.7688, 0.4804, 0.9972], ["Al", 0.5955, 0.515, 0.517], ["Al", 0.5547, 0.5473, 0.6358], ["O", 0.9714, 0.9204, 0.6245], ["Al", 0.5766, 0.7278, 0.8442], ["O", 0.6623, 0.6883, 0.7405], ["O", 0.5335, 0.1423, 0.6119], ["O", 0.9754, 0.6295, 0.5577], ["O", 0.2984, 0.3798, 0.7005], ["Al", 0.6177, 0.9501, 0.6976], ["Al", 0.9715, 0.0566, 0.5915], ["Si", 0.2435, 0.3035, 0.7388], ["O", 0.7331, 0.9072, 0.0081], ["O", 0.3342, 0.0243, 0.5811], ["O", 0.5704, 0.0998, 0.8869], ["O", 0.8535, 0.7738, 0.7091], ["O", 0.1624, 0.9577, 0.5123], ["O", 0.1178, 0.1292, 0.5895], ["O", 0.3469, 0.2298, 0.4684], ["Al", 0.6971, 0.4645, 0.864], ["Si", 0.6588, 0.7924, 0.6067], ["Si", 0.8519, 0.8013, 0.8369], ["O", 0.0738, 0.9241, 0.7066], ["Si", 0.0567, 0.5623, 0.6542], ["Si", 0.201, 0.9386, 0.9146], ["O", 0.7542, 0.2829, 0.6628], ["O", 0.7209, 0.187, 0.4674], ["Si", 0.6367, 0.0772, 0.485], ["Al", 0.3043, 0.617, 0.6928], ["O", 0.2558, 0.5909, 0.5343], ["Si", 0.5066, 0.2439, 0.898], ["Al", 0.508, 0.0329, 0.5736], ["Al", 0.7229, 0.6916, 0.6896], ["O", 0.1961, 0.3967, 0.7755], ["Si", 0.7989, 0.8441, 0.4723], ["Al", 0.1765, 0.6437, 0.9298], ["O", 0.2988, 0.011, 0.883], ["O", 0.9452, 0.4686, 0.6616], ["O", 0.8565, 0.7436, 0.5028], ["Al", 0.405, 0.1166, 0.6525], ["O", 0.3676, 0.2225, 0.7564], ["O", 0.6258, 0.3179, 0.7613], ["Si", 0.972, 0.5489, 0.8672], ["Al", 0.142, 0.6224, 0.5681], ["O", 0.9487, 0.7599, 0.9479], ["O", 0.5146, 0.8457, 0.8727], ["Al", 0.3598, 0.9164, 0.6996], ["Al", 0.4549, 0.9854, 0.8638], ["O", 0.6913, 0.544, 0.6686], ["O", 0.7202, 0.5468, 0.9551], ["O", 0.9706, 0.1326, 0.6757], ["O", 0.908, 0.6826, 0.8609], ["O", 0.8667, 0.3609, 0.44], ["O", 0.4799, 0.985, 0.6696], ["O", 0.4867, 0.2527, 0.948], ["Al", 0.9599, 0.7711, 0.595], ["O", 0.2686, 0.7812, 0.695], ["O", 0.8342, 0.0174, 0.9461], ["O", 0.8544, 0.1685, 0.8805], ["Al", 0.7854, 0.7934, 0.7612], ["O", 0.3962, 0.5441, 0.6529], ["O", 0.1466, 0.1998, 0.7295], ["O", 0.0648, 0.9913, 0.904], ["O", 0.4901, 0.2485, 0.6808], ["O", 0.4129, 0.4225, 0.4296], ["O", 0.3751, 0.2397, 0.8753], ["Si", 0.6081, 0.0191, 0.7817], ["Al", 0.7353, 0.0619, 0.8684], ["O", 0.1503, 0.5726, 0.6916], ["Si", 0.0319, 0.0102, 0.4997], ["O", 0.4935, 0.7077, 0.7998], ["O", 0.019, 0.205, 0.9572], ["O", 0.7532, 0.5383, 0.5258], ["O", 0.6122, 0.6136, 0.4314], ["O", 0.2136, 0.7929, 0.9153], ["Al", 0.9304, 0.2928, 0.8494], ["O", 0.5422, 0.1114, 0.5237], ["O", 0.8491, 0.2943, 0.8038], ["O", 0.9433, 0.0254, 0.5379], ["O", 0.0333, 0.8523, 0.014], ["O", 0.7167, 0.9512, 0.4938], ["O", 0.7327, 0.0503, 0.6774], ["Si", 0.7508, 0.3812, 0.7786], ["O", 0.5175, 0.6752, 0.9597], ["O", 0.5858, 0.6622, 0.6015], ["O", 0.6068, 0.3418, 0.8827], ["O", 0.622, 0.6034, 0.8837], ["O", 0.7995, 0.7782, 0.5925], ["O", 0.5586, 0.0871, 0.7399], ["Al", 0.8452, 0.8636, 0.9272], ["O", 0.5449, 0.3684, 0.5145], ["O", 0.1199, 0.6434, 0.9847], ["O", 0.4875, 0.6272, 0.5076], ["O", 0.709, 0.7833, 0.9295], ["Al", 0.3259, 0.0768, 0.7802], ["O", 0.6578, 0.8105, 0.659], ["O", 0.8646, 0.4411, 0.8759], ["O", 0.0717, 0.563, 0.9019], ["O", 0.0368, 0.4869, 0.8259], ["Si", 0.6429, 0.6557, 0.9322], ["O", 0.2788, 0.9567, 0.7472], ["Si", 0.8327, 0.1421, 0.658], ["O", 0.2203, 0.124, 0.814], ["O", 0.0558, 0.1021, 0.459], ["O", 0.3883, 0.8663, 0.9892], ["Al", 0.5178, 0.2412, 0.7358], ["O", 0.0748, 0.2318, 0.8733], ["O", 0.7073, 0.4848, 0.8115], ["Al", 0.9896, 0.1333, 0.9111], ["Al", 0.2386, 0.8925, 0.5546], ["Al", 0.607, 0.2581, 0.6392], ["Al", 0.8108, 0.4305, 0.6846], ["O", 0.9137, 0.8303, 0.7936], ["Al", 0.4329, 0.2562, 0.5127], ["Si", 0.1775, 0.516, 0.8056], ["O", 0.4218, 0.6081, 0.7298], ["O", 0.6909, 0.9239, 0.7527], ["Si", 0.2583, 0.1663, 0.585], ["O", 0.6992, 0.0618, 0.8167], ["O", 0.3133, 0.2397, 0.6269], ["Si", 0.5095, 0.7092, 0.7512], ["O", 0.1278, 0.7902, 0.5765], ["O", 0.7152, 0.7656, 0.8203], ["O", 0.3164, 0.2428, 0.5485], ["O", 0.8695, 0.3776, 0.983], ["O", 0.2841, 0.7032, 0.465], ["O", 0.589, 0.9014, 0.5841], ["Al", 0.9677, 0.8428, 0.6743], ["O", 0.1382, 0.5384, 0.6133], ["O", 0.4904, 0.8392, 0.7264], ["Si", 0.1702, 0.8338, 0.7396], ["O", 0.534, 0.393, 0.6233], ["O", 0.467, 0.0154, 0.8071], ["O", 0.283, 0.5352, 0.951], ["O", 0.8433, 0.1381, 0.6086], ["O", 0.5432, 0.0524, 0.4485], ["O", 0.3839, 0.8851, 0.428], ["O", 0.972, 0.5284, 0.4858], ["O", 0.8293, 0.9114, 0.8722], ["O", 0.935, 0.9219, 0.4621], ["Si", 0.8831, 0.6032, 0.5189], ["Al", 0.2318, 0.1731, 0.8626], ["Si", 0.351, 0.6814, 0.511], ["O", 0.6457, 0.1239, 0.985], ["Al", 0.3793, 0.3756, 0.6538], ["O", 0.2268, 0.008, 0.9589], ["O", 0.9542, 0.5739, 0.4083], ["O", 0.2661, 0.0481, 0.6729], ["Al", 0.1155, 0.0853, 0.6941], ["O", 0.9911, 0.7017, 0.6456], ["O", 0.8125, 0.436, 0.7371], ["O", 0.3586, 0.8113, 0.5353]]}, "structure_after_r2scan": {"lattice_angstrom": [[10.88, 0.0, 0.0], [0.0, 10.88, 0.0], [0.0, 0.0, 32.457]], "sites_fractional": [["Si", 0.9955, 0.0017, 0.4215], ["Si", 0.3223, 0.2942, 0.4256], ["Si", 0.9709, 0.4565, 0.4402], ["Si", 0.2868, 0.765, 0.4212], ["Si", 0.4703, 0.9838, 0.4094], ["Si", 0.7619, 0.2511, 0.4257], ["Si", 0.5096, 0.5125, 0.408], ["Si", 0.7015, 0.7276, 0.4158], ["Si", 0.1334, 0.3712, 0.3938], ["Si", 0.372, 0.1394, 0.3751], ["Si", 0.1277, 0.8722, 0.3831], ["Si", 0.3724, 0.6317, 0.3721], ["Si", 0.6342, 0.3663, 0.3778], ["Si", 0.8683, 0.1204, 0.3796], ["Si", 0.6135, 0.8731, 0.3728], ["Si", 0.8591, 0.6395, 0.3756], ["Si", 0.0066, 0.2517, 0.3411], ["Si", 0.2459, 0.0018, 0.3367], ["Si", 0.0004, 0.7555, 0.3365], ["Si", 0.2397, 0.495, 0.3388], ["Si", 0.5052, 0.2513, 0.334], ["Si", 0.7488, 0.998, 0.3351], ["Si", 0.4973, 0.7488, 0.3309], ["Si", 0.7511, 0.4974, 0.3348], ["Si", 0.125, 0.125, 0.2933], ["Si", 0.375, 0.375, 0.2933], ["Si", 0.125, 0.625, 0.2933], ["Si", 0.375, 0.875, 0.2933], ["Si", 0.625, 0.125, 0.2933], ["Si", 0.875, 0.375, 0.2933], ["Si", 0.625, 0.625, 0.2933], ["Si", 0.875, 0.875, 0.2933], ["Si", 0.0, 0.0, 0.2514], ["Si", 0.25, 0.25, 0.2514], ["Si", 0.0, 0.5, 0.2514], ["Si", 0.25, 0.75, 0.2514], ["Si", 0.5, 0.0, 0.2514], ["Si", 0.75, 0.25, 0.2514], ["Si", 0.5, 0.5, 0.2514], ["Si", 0.75, 0.75, 0.2514], ["Si", 0.125, 0.375, 0.2095], ["Si", 0.375, 0.125, 0.2095], ["Si", 0.125, 0.875, 0.2095], ["Si", 0.375, 0.625, 0.2095], ["Si", 0.625, 0.375, 0.2095], ["Si", 0.875, 0.125, 0.2095], ["Si", 0.625, 0.875, 0.2095], ["Si", 0.875, 0.625, 0.2095], ["Si", 0.0, 0.25, 0.1676], ["Si", 0.25, 0.0, 0.1676], ["Si", 0.0, 0.75, 0.1676], ["Si", 0.25, 0.5, 0.1676], ["Si", 0.5, 0.25, 0.1676], ["Si", 0.75, 0.0, 0.1676], ["Si", 0.5, 0.75, 0.1676], ["Si", 0.75, 0.5, 0.1676], ["Si", 0.125, 0.125, 0.1257], ["Si", 0.375, 0.375, 0.1257], ["Si", 0.125, 0.625, 0.1257], ["Si", 0.375, 0.875, 0.1257], ["Si", 0.625, 0.125, 0.1257], ["Si", 0.875, 0.375, 0.1257], ["Si", 0.625, 0.625, 0.1257], ["Si", 0.875, 0.875, 0.1257], ["Si", 0.9994, 0.0078, 0.0853], ["Si", 0.2547, 0.2484, 0.08], ["Si", 0.0045, 0.496, 0.0821], ["Si", 0.247, 0.7498, 0.0856], ["Si", 0.5071, 0.9959, 0.0821], ["Si", 0.7465, 0.2521, 0.0827], ["Si", 0.5005, 0.4956, 0.0822], ["Si", 0.7541, 0.7426, 0.0845], ["Si", 0.1286, 0.3746, 0.0361], ["Si", 0.3903, 0.1248, 0.0379], ["Si", 0.137, 0.894, 0.0465], ["Si", 0.3672, 0.6218, 0.0446], ["Si", 0.6213, 0.3716, 0.0368], ["Si", 0.882, 0.1358, 0.0421], ["Si", 0.626, 0.8525, 0.0413], ["Si", 0.8714, 0.616, 0.041], ["Si", 0.9772, 0.2741, 0.9969], ["Si", 0.2894, 0.9697, 0.0026], ["Si", 0.9893, 0.7217, 0.9931], ["Si", 0.2297, 0.5312, 0.9988], ["Si", 0.535, 0.2178, 0.9929], ["Si", 0.7698, 0.0395, 0.9906], ["Si", 0.4772, 0.7491, 0.0018], ["Si", 0.7678, 0.4772, 0.998], ["Al", 0.5816, 0.5048, 0.5231], ["Al", 0.5434, 0.5276, 0.635], ["O", 0.9583, 0.9019, 0.6242], ["Al", 0.5672, 0.7139, 0.8442], ["O", 0.6511, 0.6665, 0.7412], ["O", 0.5213, 0.1201, 0.6121], ["O", 0.9612, 0.6136, 0.5589], ["O", 0.2896, 0.3572, 0.7013], ["Al", 0.6057, 0.9295, 0.6983], ["Al", 0.9597, 0.0395, 0.5917], ["Si", 0.2337, 0.2805, 0.7394], ["O", 0.724, 0.9065, 0.0069], ["O", 0.3242, 0.0065, 0.5804], ["O", 0.5666, 0.0888, 0.8855], ["O", 0.8407, 0.7576, 0.7087], ["O", 0.1505, 0.9349, 0.5124], ["O", 0.1079, 0.1068, 0.5907], ["O", 0.3436, 0.227, 0.4687], ["Al", 0.6884, 0.4511, 0.8643], ["Si", 0.6464, 0.7692, 0.6062], ["Si", 0.8441, 0.7896, 0.8369], ["O", 0.0626, 0.9002, 0.7071], ["Si", 0.048, 0.5423, 0.6541], ["Si", 0.1957, 0.932, 0.9154], ["O", 0.7436, 0.2607, 0.6644], ["O", 0.7146, 0.1828, 0.4688], ["Si", 0.6295, 0.0681, 0.4852], ["Al", 0.2945, 0.5934, 0.6944], ["O", 0.2415, 0.5747, 0.5329], ["Si", 0.5013, 0.231, 0.8969], ["Al", 0.4991, 0.012, 0.5727], ["Al", 0.7124, 0.6707, 0.6903], ["O", 0.1829, 0.3704, 0.7757], ["Si", 0.7929, 0.8334, 0.4727], ["Al", 0.1727, 0.6354, 0.9294], ["O", 0.2986, 0.9999, 0.8845], ["O", 0.9337, 0.4513, 0.6608], ["O", 0.8441, 0.7325, 0.5042], ["Al", 0.3929, 0.0955, 0.6526], ["O", 0.3579, 0.2005, 0.7567], ["O", 0.6165, 0.3012, 0.7615], ["Si", 0.9657, 0.5372, 0.8677], ["Al", 0.1289, 0.6047, 0.5681], ["O", 0.9472, 0.7549, 0.9473], ["O", 0.5129, 0.8333, 0.873], ["Al", 0.3496, 0.8943, 0.6991], ["Al", 0.4527, 0.9738, 0.8649], ["O", 0.6818, 0.5259, 0.6679], ["O", 0.715, 0.5359, 0.9547], ["O", 0.9583, 0.1102, 0.677], ["O", 0.9044, 0.672, 0.8603], ["O", 0.8621, 0.3536, 0.4399], ["O", 0.4692, 0.9637, 0.67], ["O", 0.4813, 0.2462, 0.9469], ["Al", 0.9496, 0.754, 0.5955], ["O", 0.2572, 0.76, 0.6958], ["O", 0.8365, 0.0082, 0.9462], ["O", 0.8502, 0.1614, 0.8791], ["Al", 0.7733, 0.7746, 0.7623], ["O", 0.3869, 0.5239, 0.6535], ["O", 0.137, 0.1765, 0.7289], ["O", 0.0632, 0.9859, 0.9019], ["O", 0.4807, 0.2249, 0.6809], ["O", 0.4096, 0.4197, 0.4309], ["O", 0.3675, 0.2297, 0.8753], ["Si", 0.6001, 0.0016, 0.7814], ["Al", 0.7323, 0.0577, 0.8661], ["O", 0.1397, 0.5512, 0.6925], ["Si", 0.0235, 0.9929, 0.4999], ["O", 0.4812, 0.6918, 0.8004], ["O", 0.0144, 0.203, 0.9557], ["O", 0.7393, 0.5265, 0.5248], ["O", 0.6083, 0.6119, 0.4308], ["O", 0.2078, 0.7852, 0.9158], ["Al", 0.9259, 0.2859, 0.8483], ["O", 0.5353, 0.0973, 0.5247], ["O", 0.838, 0.2855, 0.8038], ["O", 0.9351, 0.012, 0.5381], ["O", 0.0327, 0.8497, 0.0129], ["O", 0.7101, 0.9436, 0.4929], ["O", 0.7232, 0.0255, 0.6772], ["Si", 0.74, 0.3711, 0.7784], ["O", 0.5166, 0.6714, 0.9606], ["O", 0.5748, 0.6376, 0.5982], ["O", 0.6007, 0.3291, 0.8815], ["O", 0.616, 0.5952, 0.8842], ["O", 0.7877, 0.7556, 0.5933], ["O", 0.5507, 0.068, 0.7398], ["Al", 0.8427, 0.856, 0.9258], ["O", 0.5275, 0.3593, 0.523], ["O", 0.1162, 0.6377, 0.9851], ["O", 0.4753, 0.6086, 0.5064], ["O", 0.7098, 0.7729, 0.9296], ["Al", 0.3186, 0.0509, 0.7807], ["O", 0.6418, 0.7847, 0.6591], ["O", 0.8566, 0.4317, 0.8761], ["O", 0.0681, 0.5512, 0.9018], ["O", 0.0284, 0.4636, 0.8277], ["Si", 0.6384, 0.6478, 0.9328], ["O", 0.2695, 0.9326, 0.7473], ["Si", 0.822, 0.1201, 0.6588], ["O", 0.2146, 0.0979, 0.8149], ["O", 0.0466, 0.0873, 0.4606], ["O", 0.3882, 0.8633, 0.9884], ["Al", 0.5082, 0.222, 0.7357], ["O", 0.0709, 0.2232, 0.8718], ["O", 0.6938, 0.474, 0.8117], ["Al", 0.9844, 0.1249, 0.9103], ["Al", 0.2278, 0.8751, 0.5551], ["Al", 0.5969, 0.2363, 0.6392], ["Al", 0.7988, 0.4107, 0.6843], ["O", 0.9031, 0.816, 0.7927], ["Al", 0.4214, 0.2462, 0.5153], ["Si", 0.1666, 0.4934, 0.804], ["O", 0.4111, 0.5869, 0.7316], ["O", 0.6784, 0.9029, 0.7528], ["Si", 0.2477, 0.147, 0.5854], ["O", 0.6936, 0.0481, 0.8151], ["O", 0.302, 0.2189, 0.6275], ["Si", 0.499, 0.688, 0.7516], ["O", 0.1179, 0.771, 0.5777], ["O", 0.7087, 0.7498, 0.8198], ["O", 0.2991, 0.2251, 0.5483], ["O", 0.8731, 0.3781, 0.9842], ["O", 0.2767, 0.6927, 0.4645], ["O", 0.5773, 0.8807, 0.5838], ["Al", 0.9559, 0.8235, 0.6746], ["O", 0.1263, 0.5173, 0.6125], ["O", 0.4804, 0.8188, 0.726], ["Si", 0.1609, 0.8081, 0.7393], ["O", 0.5253, 0.3713, 0.6235], ["O", 0.4619, 0.996, 0.8074], ["O", 0.2785, 0.5295, 0.9516], ["O", 0.8316, 0.1191, 0.6092], ["O", 0.5388, 0.0472, 0.4477], ["O", 0.3764, 0.883, 0.4292], ["O", 0.9611, 0.5153, 0.4867], ["O", 0.8241, 0.9029, 0.8714], ["O", 0.9296, 0.9074, 0.4612], ["Si", 0.8711, 0.5903, 0.5189], ["Al", 0.2252, 0.1585, 0.8624], ["Si", 0.3392, 0.6654, 0.5107], ["O", 0.6496, 0.1247, 0.9826], ["Al", 0.372, 0.3544, 0.6545], ["O", 0.2209, 0.0003, 0.9597], ["O", 0.9442, 0.5727, 0.4106], ["O", 0.2545, 0.0235, 0.6729], ["Al", 0.1044, 0.0606, 0.6943], ["O", 0.985, 0.6838, 0.6462], ["O", 0.8034, 0.4261, 0.7369], ["O", 0.3491, 0.7927, 0.5361]]}, "definitions": "The barrier for holes is the channel's valence edge less the insulator's, and that for electrons is the insulator's conduction edge less the channel's. By our own rule, the glass's valence edge passes over one filled level for every 20 anions, which in oxides usually puts it 0.2 to 0.7 eV under the highest, and with nitrogen can put it further. Its conduction edge passes over up to as many empty levels that are spread over fewer than ten atoms.", "run_times": ["r²SCAN and HSE06 on the channel's crystal in our DFT code (8 atoms): 26 s on 16 vCPUs (Intel Xeon).", "melt, quench and vibrations of the glass with PET-MAD, 6 runs (116 atoms): 2,317 to 2,415 s each on 4 vCPUs (AMD EPYC).", "r²SCAN relaxation of the glass in our DFT code, 6 runs (116 atoms): 118 to 211 s each on 16 vCPUs (AMD EPYC, Intel Xeon).", "levels of the glass in our DFT code, once with HSE06 and twice with dielectric-dependent PBE0, 6 runs (116 atoms): 167 to 314 s each on 16 vCPUs (AMD EPYC, Intel Xeon).", "melt and quench of the insulator on the channel with PET-MAD, 4 runs (239 atoms): 591 to 887 s each on 16 vCPUs (Intel Xeon).", "r²SCAN dynamics of the stack in our DFT code, 156 runs (239 atoms): 375 to 2,067 s each on 16 vCPUs (AMD EPYC, Intel Xeon).", "r²SCAN relaxation of the stack in our DFT code, 8 runs (239 atoms): 81 to 166 s each on 16 vCPUs (AMD EPYC)."]}